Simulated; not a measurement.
{"reaction": "BCl2(NEt2) → BCl2(NHEt) + C2H4", "what": "Loss of an alkene from NEt2 in dichloro(diethylamino)borane, in the gas", "ligands": {"NEt2": "diethylamido", "NHEt": "ethylamido"}, "about": "Each species is calculated as one uncharged molecule in vacuum, in its lowest form found, whatever its form in a real solid, liquid or vapour. Molecules are chosen to fill series, and some have never been made.", "series": ["Loss of an alkene from NEt2 in MCl2(NEt2), in the gas", "Loss of an alkene from X in BCl2X, in the gas", "Loss of an alkene from NEt2 in B(NEt2)Z2, in the gas"], "method": {"program": "The DFT code, in Gaussian basis sets, with all electrons and scalar relativity (X2C).", "structures": "Shapes, conformers and spins were searched with the learned potential OrbMol-v2. The lowest few of each spin were then relaxed in PBE0-D3(BJ), which also gave the harmonic vibrations. That used x2c-TZVPPall on C and H, and the energies' basis on other atoms.", "energies": "Single points on those structures, each with a search for lower electronic states, in x2c-TZVPPall (quadruple zeta from K on) with added diffuse functions, and with no counterpoise correction. Open shells are unrestricted, and so is a singlet where that lowers it. Each species has the spin that is lowest in ωB97M-V, which is the main method. ωB97M(2) is a double hybrid.", "CCSD(T)": "On restricted Hartree–Fock orbitals, in x2c-TZVPPall, plus MP2's change on going to x2c-QZVPPall with added diffuse functions. Hf to Hg instead have cc-pwCVTZ-PP and cc-pwCVQZ-PP, with core potentials. The valence is correlated, with any shells just under it, and the rest is frozen. It isn't extrapolated to a complete basis.", "thermal_terms": "An ideal gas at 1 bar, of rigid rotors with PBE0-D3(BJ)'s unscaled harmonic vibrations. The entropy of modes under about 100 cm⁻¹ is damped by Grimme's formula. Only one conformer counts, so entropies and free energies of floppy molecules are rough. All the methods share these terms, and the spin–orbit shift.", "charges_and_bond_orders": "Intrinsic charges and spin populations come from the DFT code's own form of intrinsic atomic orbitals, and bond orders are Wiberg–Mayer indices in similar orbitals.", "spin_orbit_coupling": "Only degenerate radicals' first-order lowering is counted, from their PBE0 orbitals, or for a free atom from the DFT code's built-in PBE atom."}, "check_against_measurements": "This kind of step is unchecked, as the check had no such case. On 16 measured enthalpies of reductive elimination (of H2, CH4, SiH4 or a halogen, mostly from groups 13 and 14), ωB97M-V is off by a mean of 11 kJ/mol (3.7%), and passes the marks that were set beforehand.", "check_of_the_search": "Of 139 random reactions that were searched again, with 2.5 times the effort and other random starts, 0 of 263 species and 2 of 32 saddles came out over 4 kJ/mol lower. The largest fall in a barrier was 41 kJ/mol (13%). The reaction enthalpies moved by a mean of 0.1 kJ/mol (0.04%). That leaves out 1 whose repeat hadn't ended.", "products_less_reactants": {"enthalpy_at_298_K_kJ_per_mol": {"ωB97M-V": 78.9, "PBE0-D3(BJ)": 90.3, "r²SCAN-D4": 81.7, "ωB97M(2)": 82.2, "CCSD(T)": 77.7}, "agreement": "The 5 values agree on its sign. They span 13 kJ/mol, or 16% of ωB97M-V's.", "its_parts_kJ_per_mol": {"ωB97M-V electronic energy": 89.7, "spin–orbit shift": 0.0, "PBE0-D3(BJ) zero-point energy": -14.4, "heating to 298 K": 3.5}, "PBE0-D3(BJ)_entropy_at_298_K_J_per_mol_K": 177, "ωB97M-V_Gibbs_energy_at_1_bar_kJ_per_mol": {"298 K": 26, "500 K": -11, "700 K": -47}, "D3(BJ)_dispersion's_part_of_PBE0's_value_kJ_per_mol": 13.9}, "barrier": {"path": "One step, in the reactant's spin, in which a hydrogen moves from the alkyl group's second carbon to the ligand's donor atom, whose bond to that group breaks. No other mechanism was searched, and one may be faster.", "search": "It's the lowest found in 32 tries with the learned potential OrbMol-v2, refined in PBE0-D3(BJ). Only the potential's own saddle, which lies close by, was followed downhill to both sides.", "check_against_measurements": "This kind of step is unchecked, as the check had no such case. A check on 9 measured activation energies (of β-hydride elimination from alkyls of B, Al and Ga, and of the decay of SiH4, Si2H6 and GeH4) missed its marks, as only 5 gave a saddle in PBE0. With ωB97M-V added for such saddles, 9 of the same cases give one, and ωB97M-V is off by a mean of 10 kJ/mol (6.3%), and most on Si2H6, whose saddle lies under its products. Its changes between like molecules are 83% off, and too few are clear for a verdict.", "from_the_separate_reactants_to_the_saddle_without_tunnelling": {"enthalpy_at_298_K_kJ_per_mol": {"ωB97M-V": 343.4, "PBE0-D3(BJ)": 335.0, "r²SCAN-D4": 317.3, "ωB97M(2)": 347.6, "CCSD(T)": 347.7}, "agreement": "The 5 values agree on its sign. They span 30 kJ/mol, or 9% of ωB97M-V's.", "its_parts_kJ_per_mol": {"ωB97M-V electronic energy": 367.6, "spin–orbit shift": 0.0, "PBE0-D3(BJ) zero-point energy": -25.6, "heating to 298 K": 1.4}, "PBE0-D3(BJ)_entropy_at_298_K_J_per_mol_K": 16, "ωB97M-V_Gibbs_energy_at_1_bar_kJ_per_mol": {"298 K": 339, "500 K": 335, "700 K": 331}, "D3(BJ)_dispersion's_part_of_PBE0's_value_kJ_per_mol": -0.3}, "saddle_in_PBE0-D3(BJ)": {"imaginary_wavenumber_cm⁻¹": 2064, "breaking": [{"bond": "C–H", "length_Å": 1.343, "order": 0.41}, {"bond": "N–C", "length_Å": 2.111, "order": 0.34}], "forming": [{"bond": "N–H", "length_Å": 1.444, "order": 0.26}], "moving_hydrogen's_intrinsic_charge_e": 0.34, "centre's_intrinsic_charge_e": 0.22, "atoms_Å": "B 0.000 0.000 0.000; Cl 1.302 -0.155 1.208; Cl 0.492 0.593 -1.601; C -2.475 -1.592 -1.390; C -2.407 -0.306 -0.585; N -1.307 -0.292 0.351; C -1.701 -1.289 2.171; C -1.992 -0.141 2.912; H -1.575 -1.712 -1.995; H -2.560 -2.462 -0.736; H -3.338 -1.586 -2.060; H -2.337 0.547 -1.269; H -3.342 -0.174 -0.023; H -2.489 -1.876 1.716; H -0.719 -1.740 2.194; H -3.024 0.120 3.104; H -1.666 0.210 1.657; H -1.236 0.263 3.572"}}, "rates": {"method": "Transition-state theory for this one path, with no tunnelling or recrossing. It's capped where the step or its reverse would outrun the collisions of hard spheres 5 Å across. It's the forward rate alone, in the high-pressure limit, so a small molecule at a reactor's pressure can be far slower, and a surface far faster. The rates aren't checked against measurements, and an error of 10 kJ/mol changes one 8-fold at 300 °C. The methods share their entropies, whose error can be tenfold too, and isn't in the spread.", "200 °C": {"log10_of_the_rate_per_s": {"ωB97M-V": -24.0, "PBE0-D3(BJ)": -23.1, "r²SCAN-D4": -21.2, "ωB97M(2)": -24.5, "CCSD(T)": -24.5}, "spread_across_methods_in_powers_of_ten": 3.4, "in_ωB97M-V": {"set_by": "the saddle", "ΔH_kJ_per_mol": 345, "log10_of_the_prefactor_of_exp(−ΔH/RT)_per_s": 14.0}}, "300 °C": {"log10_of_the_rate_per_s": {"ωB97M-V": -17.3, "PBE0-D3(BJ)": -16.6, "r²SCAN-D4": -14.9, "ωB97M(2)": -17.7, "CCSD(T)": -17.7}, "spread_across_methods_in_powers_of_ten": 2.8, "in_ωB97M-V": {"set_by": "the saddle", "ΔH_kJ_per_mol": 345, "log10_of_the_prefactor_of_exp(−ΔH/RT)_per_s": 14.1}}, "400 °C": {"log10_of_the_rate_per_s": {"ωB97M-V": -12.6, "PBE0-D3(BJ)": -11.9, "r²SCAN-D4": -10.6, "ωB97M(2)": -12.9, "CCSD(T)": -12.9}, "spread_across_methods_in_powers_of_ten": 2.4, "in_ωB97M-V": {"set_by": "the saddle", "ΔH_kJ_per_mol": 346, "log10_of_the_prefactor_of_exp(−ΔH/RT)_per_s": 14.3}}}, "species": [{"species": "BCl2(NEt2)", "name": "dichloro(diethylamino)borane", "formula": "C4H10BCl2N", "spin": "singlet", "starts_relaxed": {"by the learned potential": 32, "by DFT, until clearly higher": 3}, "in_PBE0-D3(BJ)": {"bonds_to_the_centre": [{"ligand": "Cl", "count": 2, "distances_Å": {"B–Cl": 1.77}, "bond_order": 1.11, "relaxed_force_constant_N_per_m": 321, "ligand's_intrinsic_charge_e": -0.12}, {"ligand": "NEt2", "count": 1, "distances_Å": {"B–N": 1.385}, "bond_order": 1.33, "relaxed_force_constant_N_per_m": 673, "ligand's_intrinsic_charge_e": 0.03}], "angles_degrees": {"Cl–B–Cl": [117], "Cl–B–N": [122]}, "centre's_charge_e": {"intrinsic": 0.21, "Bader": 2.11}, "dipole_moment_D": 3.25, "highest_filled_level_eV": -7.43, "orbital_gap_eV": 7.15, "zero_point_energy_kJ_per_mol": 387.6, "entropy_at_298_K_J_per_mol_K": 408, "strongest_harmonic_infrared_bands_[cm⁻¹,km/mol]": [[926, 99], [971, 134], [1222, 95], [1304, 76], [1535, 216]], "atoms_Å": "B 0.000 0.000 0.000; Cl 1.381 -0.093 1.102; Cl 0.301 0.675 -1.608; C -2.648 -1.645 -1.274; C -2.421 -0.359 -0.501; N -1.260 -0.434 0.379; C -1.539 -1.004 1.691; C -2.033 0.034 2.682; H -1.803 -1.846 -1.933; H -2.769 -2.498 -0.604; H -3.550 -1.568 -1.885; H -2.287 0.472 -1.191; H -3.294 -0.125 0.114; H -2.283 -1.794 1.565; H -0.634 -1.479 2.069; H -2.930 0.538 2.318; H -1.265 0.788 2.856; H -2.275 -0.436 3.637"}}, {"species": "BCl2(NHEt)", "name": "dichloro(ethylamino)borane", "formula": "C2H6BCl2N", "spin": "singlet", "starts_relaxed": {"by the learned potential": 32, "by DFT, until clearly higher": 2}, "in_PBE0-D3(BJ)": {"bonds_to_the_centre": [{"ligand": "Cl", "count": 2, "distances_Å": {"B–Cl": 1.763}, "bond_order": 1.11, "relaxed_force_constant_N_per_m": 330, "ligand's_intrinsic_charge_e": -0.12}, {"ligand": "NHEt", "count": 1, "distances_Å": {"B–N": 1.383}, "bond_order": 1.34, "relaxed_force_constant_N_per_m": 687, "ligand's_intrinsic_charge_e": 0.01}], "angles_degrees": {"Cl–B–Cl": [119], "Cl–B–N": [119, 122]}, "centre's_charge_e": {"intrinsic": 0.23, "Bader": 2.13}, "dipole_moment_D": 3.13, "highest_filled_level_eV": -7.92, "orbital_gap_eV": 7.56, "zero_point_energy_kJ_per_mol": 239.0, "entropy_at_298_K_J_per_mol_K": 366, "strongest_harmonic_infrared_bands_[cm⁻¹,km/mol]": [[652, 77], [946, 206], [1168, 74], [1327, 128], [1549, 288]], "atoms_Å": "B 0.000 0.000 0.000; Cl 0.650 -1.363 0.911; Cl -1.337 0.923 0.694; C 2.818 0.673 -2.037; C 1.607 -0.238 -1.964; N 0.507 0.360 -1.235; H 3.192 0.897 -1.037; H 2.572 1.618 -2.527; H 3.620 0.199 -2.608; H 1.268 -0.496 -2.971; H 1.866 -1.172 -1.467; H 0.093 1.163 -1.681"}}, {"species": "C2H4", "name": "ethylene", "formula": "C2H4", "smiles": "C=C", "spin": "singlet"}], "run_times": ["search over shapes, conformers and spins, with the learned potential OrbMol-v2, 3 runs (6 to 18 atoms): 14 to 113 s each on 4 vCPUs (AMD EPYC).", "PBE0-D3(BJ) relaxations and vibrations, in the DFT code (18 atoms): 174 s on 8 vCPUs (AMD EPYC).", "single points in four functionals, with PBE0's charges and bond orders, in the DFT code, 2 runs (18 atoms): 88 to 111 s each on 8 vCPUs (AMD EPYC).", "PBE0-D3(BJ) relaxations and vibrations, in the DFT code, 2 runs (6 to 12 atoms): 10 to 149 s each on 4 vCPUs (AMD EPYC).", "single points in four functionals, with PBE0's charges and bond orders, in the DFT code, 2 runs (6 to 12 atoms): 17 to 79 s each on 4 vCPUs (AMD EPYC).", "CCSD(T) in a triple-zeta basis, and MP2 in a quadruple-zeta one, in the DFT code, 3 runs (12 to 18 atoms): 50 to 387 s each on 16 vCPUs (AMD EPYC).", "CCSD(T) in a triple-zeta basis, and MP2 in a quadruple-zeta one, in the DFT code (6 atoms): 5 s on 4 vCPUs (AMD EPYC).", "search for the saddle point, with the learned potential OrbMol-v2 (18 atoms): 509 s on 4 vCPUs (AMD EPYC).", "PBE0-D3(BJ) saddle search and vibrations, in the DFT code (18 atoms): 139 s on 8 vCPUs (AMD EPYC)."]}